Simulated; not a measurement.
{"material": "amorphous Ti₅₇Zr₂₃Pb₂₀ oxide", "nominal_atomic_percent": {"O": 64.29, "Pb": 7.14, "Ti": 20.36, "Zr": 8.21}, "how_its_cells_were_made": "The learned potential PET-MAD-S 1.6 cooled 6 melts of about 98 atoms (starting temperature 3400 to 4100 K) at 75 to 89 K/ps, with its pressure corrected to DFT's, to 45% of their starting temperature, and then to 300 K in a few ps. VASP, in r²SCAN+rVV10 without spin, then relaxed each glass's atoms and volume at 0 K. Springs kept the hot anions from pairing. So fast a quench leaves more disorder than a real glass has, and the composition may really crystallise or unmix.", "cell": "Number 2 of 6. One cell's values scatter about the glass's.", "atoms_in_the_cell": {"O": 63, "Pb": 7, "Ti": 20, "Zr": 8}, "structure": {"method": "A learned potential's quench, last relaxed in r²SCAN+rVV10 by our DFT code.", "cubic_cell_side_angstrom": 11.026, "positions_angstrom": {"O": [[1.11, 10.89, 4.79], [1.9, 8.73, 2.26], [0.92, 10.92, 7.35], [8.03, 3.33, 3.64], [10.36, 4.09, 1.72], [10.67, 10.0, 9.96], [5.67, 4.14, 2.31], [0.94, 7.62, 0.18], [0.02, 10.29, 2.07], [2.59, 2.87, 2.01], [6.81, 2.78, 9.52], [4.67, 8.95, 1.32], [9.23, 8.98, 1.31], [10.8, 5.03, 10.2], [6.65, 6.88, 2.81], [0.31, 3.69, 4.16], [1.33, 8.17, 5.81], [6.13, 0.84, 8.15], [10.78, 6.86, 7.82], [1.04, 4.63, 6.81], [9.52, 2.12, 8.68], [3.16, 9.14, 4.45], [8.05, 4.72, 1.44], [9.57, 1.33, 3.06], [0.1, 7.64, 3.4], [10.04, 6.58, 1.57], [3.32, 4.36, 4.2], [8.21, 10.94, 9.55], [4.01, 2.51, 8.25], [2.04, 6.67, 8.82], [3.11, 6.64, 2.8], [5.52, 0.25, 10.97], [6.99, 1.17, 4.53], [1.29, 5.99, 4.73], [5.74, 6.49, 8.44], [6.49, 4.84, 4.91], [9.88, 1.75, 0.48], [8.91, 5.78, 4.06], [3.6, 0.28, 9.47], [3.75, 11.0, 6.14], [5.08, 2.59, 5.57], [7.39, 2.26, 1.22], [6.51, 9.87, 6.32], [5.89, 9.62, 3.85], [0.86, 1.24, 9.76], [8.42, 0.35, 6.88], [2.23, 2.37, 5.92], [2.64, 9.52, 10.86], [8.01, 8.57, 8.42], [3.25, 6.18, 6.79], [2.62, 9.18, 7.93], [9.57, 7.19, 10.13], [4.66, 2.92, 10.89], [5.41, 9.38, 8.83], [7.72, 3.08, 6.74], [5.25, 5.53, 0.13], [6.97, 8.22, 0.02], [8.97, 9.9, 4.23], [7.47, 10.57, 1.93], [4.79, 8.18, 6.32], [2.67, 5.45, 0.57], [4.26, 7.67, 10.2], [7.66, 5.5, 10.16]], "Pb": [[10.93, 1.44, 5.98], [5.78, 1.07, 2.23], [8.37, 6.38, 7.83], [1.04, 3.15, 0.35], [4.64, 6.18, 4.91], [2.04, 0.03, 2.75], [3.52, 4.62, 9.48]], "Ti": [[1.94, 7.73, 3.93], [6.1, 6.78, 10.18], [1.34, 6.4, 6.83], [3.84, 1.82, 6.56], [8.98, 2.74, 2.08], [9.26, 10.61, 2.59], [11.02, 8.38, 1.68], [1.93, 9.92, 6.14], [0.34, 6.66, 9.59], [6.87, 3.01, 5.16], [5.03, 1.59, 9.62], [1.75, 4.06, 5.13], [10.07, 0.91, 9.96], [4.47, 9.85, 10.46], [7.3, 5.19, 3.24], [6.94, 10.12, 8.11], [4.79, 9.62, 5.29], [9.35, 5.56, 0.28], [7.75, 10.78, 5.3], [7.79, 1.93, 8.16]], "Zr": [[10.64, 5.52, 3.35], [1.66, 10.48, 9.3], [8.81, 9.1, 10.29], [3.65, 4.46, 2.16], [6.54, 3.89, 0.24], [2.95, 7.56, 0.85], [3.95, 7.66, 8.09], [6.5, 8.73, 2.07]]}}, "density": {"method": "The volume that VASP's r²SCAN+rVV10 gave after the learned potential's quench.", "known_error": "It was 4% from the measured density (root mean square) in 45 oxide glasses and dense films.", "g_per_cm3": 5.13}, "thermal_conductivity": {"method": "Calculated by the harmonic theory of Allen and Feldman, in r²SCAN+rVV10 without spin, by our plane-wave PAW DFT code. That relaxed the cell's atoms again at its volume, to 0.003 eV/Å, and found its force constants by perturbation theory, at 500 eV and Γ. They were interpolated to 4×4×4 wavevectors, with the long-ranged forces of the Born charges. A mode's diffusivity sums its couplings to the others by the heat flux, and we gave that sum's delta function a Gaussian's standard deviation of 1.1 meV, which is four spacings of the lower half of the modes. The modes have Bose–Einstein statistics, and the structure is frozen at every temperature. Anharmonicity, the long free paths of sound waves, any electrons' heat and a film's interfaces are left out.", "known_error": "It usually reads low, and it failed its check on films. For about 55 bulk oxide glasses at room temperature, it gave a median 0.8 of the measured value, and 0.65 to 1.1 for eight in ten. About a quarter of those were measured as diffusivities, which we multiplied by our own heat capacities. For 19 oxide and nitride films the median was 0.8 too, but that range was 0.5 to 1.6, and it predicted the changes between one laboratory's films no better than assuming none. In–Zn and In–Ga–Zn oxides read 0.45 to 0.75, and no oxide of Hf or Zr could be checked. Other temperatures are nearly unchecked, and the cold values can be much lower still, as Si₃N₄'s was at 100 K.", "at_300_k_w_per_m_k": 0.816, "along_x_y_and_z_at_300_k_w_per_m_k": [0.8, 0.797, 0.853], "by_temperature_w_per_m_k": {"100 K": 0.393, "150 K": 0.555, "200 K": 0.673, "250 K": 0.757, "300 K": 0.816, "400 K": 0.891, "500 K": 0.933, "600 K": 0.958}}, "dielectric_response": {"method": "Perturbation theory in r²SCAN+rVV10 by our DFT code, on a shifted 2×2×2 mesh, with the ions' part from the harmonic modes at Γ. One soft mode can dominate that part in a cell.", "known_error": "These weren't themselves checked against measurements. In 356 oxide cells both constants were a median 2% above those of a method in VASP, whose static constant erred by about 25% against measured oxides. That one was 1.6 to 1.8 times too high for five of nine films with much La or Zr, and only 0.4 to 0.6 of the four highest measured constants, those of Nb₂O₅, SrTa₂O₆, LaLuO₃ and a bismuth borate.", "electronic_dielectric_constant": 4.94, "static_dielectric_constant": 27.2, "mean_born_charges_e": {"O": -2.58, "Pb": 3.24, "Ti": 4.87, "Zr": 5.28}}, "run_times": ["r²SCAN+rVV10 relaxation, perturbation theory with a field and Allen–Feldman sums in our DFT code (98 atoms): 681 s on 16 vCPUs (AMD EPYC)."]}